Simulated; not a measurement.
{"formula": "Ba4ErRu3O12", "space_group": "Cm", "property": "surface energy and band edges", "of": {"face": "(3 1 -1)", "termination": "half a plane of O, with Ba4ErRu3O4 at 1.46 Å beneath it as cut"}, "method": {"name": "r²SCAN on a slab", "program": "our DFT code", "known_error": "Magnets with a gap are untested, and on ten faces of other crystals ionisation energies were on average 0.8 eV too low in r²SCAN and 0.4 eV off in HSE06, and up to 1.7 and 1.1 too low."}, "notes": ["The slab was started in the crystal's magnetic order, and no other was tried at the face.", "The moments are sizes, for each element's outermost atoms, however deep those lie. Each is within a sphere whose radius is about 0.4 of its atom's shortest bond, so a change in that bond at the face changes the value by that alone.", "The cut leaves half of one plane on each side, and a face that ends in a whole plane can have very different values.", "The cut breaks 28.5 Ba–O (2.76 to 3.21 Å) and 4.1 Ru–O (1.92 to 1.93 Å) bonds per nm², for the two new faces together.", "The slab's atoms weren't shaken in DFT, so any distortion that orders the orbitals at the face may have been missed. In our tests with a U on six faces whose ions have a choice of orbitals, shaking lowered two surface energies, by 12 and 23%.", "The band edges leave out the 4f levels of Er, which may really lie in the gap and set the ionisation energy or the affinity.", "The slab is bare and stoichiometric. A learned potential (PET-OMat) chose its cut and starting positions, from which r²SCAN relaxed it, with its middle held. A reconstruction may have been missed.", "The remaining notes are on the crystal's structure and ground state.", "The crystal's structure is within 0.1 Å of space group C2/m.", "Er is calculated as trivalent, with its 4f electrons held in the core, so their moment and levels are left out. Its PAW file is pslibrary's, regenerated with an added f projector that was set by agreement with VASP.", "r²SCAN can choose the wrong magnetic order, or give one to a crystal that really has none."], "caution": "Some of these results are doubtful; see the notes after them.", "structure": {"cell": {"a": 10.201, "b": 5.865, "c": 10.196, "beta": 108.93}, "sites": [["Ba", "2a", 0, 0, 0], ["Ba", "2a", 0.1566, 0, 0.4639], ["Ba", "2a", 0.414, 0, 0.2439], ["Ba", "2a", 0.5737, 0, 0.7112], ["Er", "2a", 0.2865, 0, 0.8553], ["Ru", "2a", 0.6971, 0, 0.0945], ["Ru", "2a", 0.7857, 0, 0.3538], ["Ru", "2a", 0.876, 0, 0.6158], ["O", "2a", 0.0717, 0, 0.7168], ["O", "2a", 0.5009, 0, 0.9944], ["O", "2a", 0.6767, 0, 0.4904], ["O", "2a", 0.8966, 0, 0.2194], ["O", "4b", 0.1664, 0.2639, 0.2295], ["O", "4b", 0.2341, 0.2632, 0.9808], ["O", "4b", 0.339, 0.263, 0.7287], ["O", "4b", 0.4078, 0.2695, 0.4801]], "relaxed_in": "r²SCAN", "starting_structure": "a calculated one from the Materials Project", "slab": {"atoms": 240, "thickness_A": 17.6, "surface_cell": {"a": 11.76, "b": 16.68, "gamma": 89.6}}}, "values": {"surface_energy_J_per_m2": 1.31, "ionisation_energy_eV": 4.86, "electron_affinity_eV": 4.47, "gap_at_face_eV": 0.39, "tensile_surface_stress_averaged_over_directions_N_per_m": -0.4, "outer_atoms_move_out_from_slab_middle_A": {"O": {"least": -0.47, "greatest": -0.19}}, "moment_within_spheres_of_topmost_atoms_μB": {"Ru": {"least": 0.55, "greatest": 1.12}}, "their_moment_within_spheres_in_the_crystal_μB": {"Ru": {"least": 0.64, "greatest": 1.29}}}, "ground_state": {"method": "r²SCAN", "program": "our DFT code", "energy_above_hull_meV_per_atom": 5, "magnetic_order_without_4f_moments": "antiferromagnetic", "kind_of_order_is_decided_in_this_method": false}, "notes_on_the_results": {"notes": ["HSE06 wasn't run on this slab, and so gives no band edges, but it gives the crystal a gap of 1.61 eV.", "The surface stress isn't converged with thickness: a thinner slab gives -0.7 N/m.", "Another cut of this face, which the learned potential puts about as low or lower, wasn't calculated to the end or failed a check.", "The remaining notes are on the crystal's structure and ground state.", "The crystal's relaxation began in space group R-3m with 20 atoms in the primitive cell, and didn't keep that symmetry.", "The magnetic order is undecided, since the states that were compared may fill their orbitals differently.", "Without a U, the gap in r²SCAN of a compound with moments on an open d shell can be several times too narrow.", "The ground state leaves out spin–orbit coupling, which is strong on Ru, and can change or remove the moments, and with them the order and any gap."]}, "run_times": {"this_property": ["The learned potential PET-OMat, first guess at the structure, which DFT may not use (40 atoms): 19 s on 4 vCPUs (AMD EPYC).", "The learned potential PET-OMat, screening and relaxations of candidate slabs, 5 runs: from 8 s (at most 96 atoms) to 11 min (at most 200 atoms, 10 faces) on 16 vCPUs (Intel Xeon), summing to 20 min.", "Our DFT code, r²SCAN single point, 21 runs (spin-polarised): from 71 s (40 atoms, 54 k-points) to 32 min (200 atoms, 9 k-points, cell with vacuum) on 16 vCPUs (Intel Xeon), summing to 4.1 h.", "Our DFT code, r²SCAN relaxation in a fixed cell, 10 runs (spin-polarised, cell with vacuum): from 7.5 min (120 atoms, 9 k-points, 8 steps) to 30 min (160 atoms, 4 k-points, 15 steps) on 16 vCPUs, summing to 2.8 h.", "Our DFT code, r²SCAN relaxation in a fixed cell, 2 runs (240 atoms, 4 k-points, spin-polarised, cell with vacuum, 8 steps): 15 to 21 min each on 32 vCPUs (Intel Xeon).", "Our DFT code, r²SCAN single point with band energies, 6 runs (spin-polarised): from 35 s (40 atoms, 12 k-points, bands at 1 k-point) to 65 min (200 atoms, 9 k-points, bands at 14 k-points, cell with vacuum) on 16 vCPUs (Intel Xeon), summing to 2.3 h.", "Our DFT code, r²SCAN single point with band energies, 2 runs (240 atoms, 6 k-points, bands at 14 k-points, spin-polarised, cell with vacuum): 28 to 39 min each on 32 vCPUs (Intel Xeon).", "Our DFT code, HSE06 single point with band energies (40 atoms, 12 k-points, bands at 1 k-point, spin-polarised): 12 min on 32 vCPUs (Intel Xeon).", "Our DFT code, HSE06 single point, with its SCF unconverged, 2 runs (120 atoms, 4 k-points, spin-polarised, cell with vacuum): 63 to 70 min each on 32 vCPUs (Intel Xeon).", "Our DFT code, HSE06 single point, out of memory, 2 runs (120 atoms, 4 k-points, spin-polarised, cell with vacuum): 2.0 to 3.0 min each on 16 vCPUs (Intel Xeon).", "Our DFT code, HSE06 single point, unfinished, 2 runs (80 atoms, 4 k-points, spin-polarised, cell with vacuum): 5.0 h each on 32 vCPUs (Intel Xeon).", "Together these used 607 vCPU-hours.", "These runs were for 7 cuts of its faces together."]}}